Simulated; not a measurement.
{"formula": "Fe10Al6B", "space_group": "P-31m", "property": "magnetocrystalline anisotropy and orbital moments", "method": {"name": "r²SCAN with spin–orbit coupling, in the projected form, by second variation, summed by tetrahedra, without the spins' canting", "program": "dft", "known_error": "On 20 ferromagnetic metals in our tests, given their measured structures and orders, it had the measured easy direction for 16 and the anisotropy constant within a factor of two for 10, but another order can reverse its sign. r²SCAN has no unique form for spins that can tilt. On 60 random magnets with small cells, in the DFT code but with smearing, older PAW data and coarser k-meshes, the spin–orbit part in its multicollinear form, which we trust less, differed from the projected form's by a median of 21%, and had the other sign for 6."}, "notes": ["The anisotropy is for 0 K, and includes the dipolar energy. We haven't tested the orbital moments against measurements.", "An element's sites are numbered as they come in the structure.", "The remaining notes are on the crystal's structure and ground state.", "r²SCAN puts the magnetic metals Cr, Fe and Co too low in energy beside many of their compounds, so one that has been made can seem unstable, most of all where that element is among its competing phases.", "r²SCAN can give a metal moments that are too large, or that the real one lacks, and can choose the wrong order."], "structure": {"cell": {"a": 7.112, "c": 4.744}, "sites": [["Fe", "2c", "1/3", "2/3", 0], ["Fe", "2d", "1/3", "2/3", 0.5], ["Fe", "6k", 0.2315, 0, 0.2663], ["Al", "6k", 0.4025, 0, 0.7529], ["B", "1a", 0, 0, 0]], "relaxed_in": "r²SCAN", "starting_structure": "a calculated one from the Alexandria database"}, "values": {"anisotropy_constant_MJ_per_m3": -0.072, "anisotropy_energy_meV_per_magnetic_atom": -0.0094, "easy_plane_at_right_angles_to": "c", "direction_is_clear_of_the_k_point_error": true, "field_that_turns_it_out_of_the_plane_T": 0.14, "spin_magnetisation_T": 1.3, "orbital_moments_μB": {"spins along c": {"Fe1": 0.056, "Fe2": 0.073, "Fe3": 0.067, "Al": -0.003, "B": -0.002}, "spins along [1 −1 0]": {"Fe1": 0.061, "Fe2": 0.063, "Fe3": 0.067, "Al": -0.002, "B": -0.002}}}, "ground_state": {"method": "r²SCAN", "program": "dft", "energy_above_hull_meV_per_atom": 122, "magnetic_order": "ferromagnetic"}, "notes_on_the_results": {"notes": ["Spin–orbit coupling is added to the collinear state by second variation. In r²SCAN the spin moments within atomic spheres are Fe1 2.28, Fe2 2.39, Fe3 2.54, Al −0.11, B −0.19 μB.", "The spins lie in the plane at right angles to c. Along c they cost 0.0094 meV per magnetic atom more, so K = −0.072 MJ/m³, to within about 0.025 from the k-points and how they are summed.", "In meV per magnetic atom, the energy along [1 −1 0] less that along c is made of −0.0268 from spin–orbit coupling in second variation with smearing, +0.0001 from removing the smearing and +0.0173 from the dipolar fields between the atoms (without a sample's shape). Half the change in each element's spin–orbit energy is Fe −0.0275, Al +0.0001, B +0.0001. That splits what two elements cause together equally between them, and would add up to the first part if second order were exact.", "Orbital moments are means over a site's atoms, projected on orthogonalised (Löwdin) atomic orbitals, in second variation, and positive where parallel to the atom's spin.", "As a magnet it has no easy axis, and so no magnetic hardness.", "The dipolar part is summed over the spin density of the run without spin–orbit coupling. It leaves out each atom's field on itself, taking an atom to be all the points that lie nearest to it. With touching spheres as the atoms, it would be +0.0169 meV per magnetic atom, in place of +0.0173.", "In its projected form, r²SCAN sees the spin density only along the direction that is being tested, so a tilt of the spins away from that direction has no exchange field. Symmetry lets the spins cant when they lie along some of these directions. The projected form leaves out the energy of that canting, which can exceed the whole anisotropy, and reverse its sign.", "The finest k-mesh has 1,728 points. The directions' energies are summed on it by tetrahedra, which have no smearing but converge more slowly with the k-mesh. The density, the spin and orbital moments and the elements' shares have a Gaussian smearing of 0.1 eV. The PAW data and the cutoff, of 561 eV, are the defaults of the DFT code."]}, "run_times": {"this_property": ["r²SCAN single point (17 atoms, 216 k-points, spin-polarised): 27 s on 4 vCPUs (Intel Xeon).", "NumPy and SciPy, dipolar sum over the spin density: 10 s on 4 vCPUs (Intel Xeon).", "r²SCAN single point with force-theorem magnetic anisotropy, continued from the converged state (17 atoms, 216 k-points, 1,728-point k-mesh for the non-self-consistent bands, spin-polarised): 5.7 min on 4 vCPUs (Intel Xeon).", "Together these used 25 vCPU-minutes."]}}